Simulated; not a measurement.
{"formula": "C4H4N2", "space_group": "Pna2_1", "property": "refractive index and optical absorption", "method": {"name": "r²SCAN+rVV10 by independent particles, moved to HSE06's gap, without excitons, local fields, phonons or spin–orbit coupling", "program": "dft", "known_error": "In our tests on three crystals of molecules or rare-gas atoms the refractive index was 6 to 9% too high, partly because their relaxed cells are denser than the measured ones."}, "notes": ["Local fields, which are strong in a molecule or a molecular ion, would lower the index most along its bonds, and can halve the birefringence.", "The onsets rest on HSE06's gap, which is too narrow in such crystals, and leave out excitons, which lower a real edge and so take back much of that error, or reverse it. In our two tests, that gap lay 0.3 and 0.4 eV above the measured edge of absorption.", "Coordinates of k are in the reciprocal axes of the conventional cell.", "The remaining notes are on the crystal's structure and ground state.", "In a crystal of molecules, the gap in r²SCAN+rVV10 was typically 35 to 45% narrower than by G₀W₀ in our tests."], "structure": {"cell": {"a": 11.378, "b": 9.349, "c": 3.579}, "sites": [["C", "4a", 0.0257, 0.1718, 0], ["C", "4a", 0.102, 0.3822, 0.2013], ["C", "4a", 0.2092, 0.3164, 0.2684], ["C", "4a", 0.2154, 0.1711, 0.1934], ["H", "4a", 0.0484, 0.8875, 0.3862], ["H", "4a", 0.0885, 0.4954, 0.2584], ["H", "4a", 0.2035, 0.6125, 0.7393], ["H", "4a", 0.2162, 0.8763, 0.8742], ["N", "4a", 0.0094, 0.3106, 0.0663], ["N", "4a", 0.1241, 0.0976, 0.0581]], "relaxed_in": "r²SCAN+rVV10", "starting_structure": "a measured one from the Crystallography Open Database"}, "values": {"refractive_index_at_long_wavelengths": 1.71, "electronic_permittivity": 2.94, "refractive_index_at_589_nm": 1.74, "refractive_index_at_589_nm_by_polarisation": {"along a": 1.83, "along b": 1.85, "along c": 1.54}, "birefringence_at_long_wavelengths": 0.289, "birefringence_at_589_nm": 0.312, "abbe_number": 33, "onset_of_direct_absorption_at_1_per_μm_eV": 4.96, "onset_above_band_gap_eV": 0.19, "onset_of_direct_absorption_at_10_per_μm_eV": 6.26, "direct_absorption_at_589_nm_per_μm": 0, "efficiency_of_an_ideal_solar_cell_0.5_μm_thick_by_direct_absorption_percent": 0.0}, "ground_state": {"method": "r²SCAN+rVV10", "program": "dft", "energy_above_hull_meV_per_atom": 246, "magnetic_order": "none"}, "notes_on_the_results": {"notes": ["Every transition is moved up by 1.25 eV, which makes the least direct gap 4.92 eV, as in HSE06. The band gap in HSE06 is 4.77 eV, and without phonons nothing is absorbed between the two.", "The transition across r²SCAN+rVV10's least direct gap, at the zone-boundary point k = (0, 0.5, 0.5), is weak: its Kane energy 2|p|²/m is 0.02 eV, as a mean over polarisations (0.00 along a, 0.04 along b and 0.01 along c). Several states lie at each end, and the Kane energy is summed over those at one end. The first transition at that point whose mean Kane energy is 1 eV or more lies 1.50 eV higher.", "The polarisations' onsets lie close together: their spread, from where one reaches 1 per μm to where all do, is 0.07 eV.", "Up to 12 eV, the mean ε₂, smoothed by 0.1 eV, has 5 peaks, of which the lowest in energy and the most prominent are 0.53 at 5.3 eV, 6.4 at 6.5 eV, 5.8 at 7.0 eV and 4.7 at 7.8 eV.", "The remaining notes are on the crystal's structure and ground state.", "Its volume ends 9% smaller than in the measured structure from which it began. The calculation leaves out thermal and zero-point expansion."]}, "run_times": {"this_property": ["HSE06 single point with band energies (40 atoms, 12 k-points, bands at 5 k-points): 40 s on 16 vCPUs (Intel Xeon).", "r²SCAN+rVV10 single point with independent-particle optics (40 atoms, 60 k-points, 30-point k-mesh for the optics, 155 bands, k·p interpolation between the k-points): 30 s on 16 vCPUs (Intel Xeon).", "r²SCAN+rVV10 single point with independent-particle optics (40 atoms, 60 k-points, 1 k-point for the optics, 60 empty bands): 11 s on 16 vCPUs (AMD EPYC).", "Together these used 22 vCPU-minutes."]}}